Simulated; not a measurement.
{"formula": "Rb2Pb(CO3)2", "space_group": "R-3m", "property": "effective masses", "method": {"name": "r²SCAN without spin–orbit coupling or phonons, as the bare bands' conductivity masses, averaged over each edge's carriers at 300 K", "program": "The DFT code and BoltzTraP2 26.3.1", "known_error": "Without spin–orbit coupling, masses in compounds of Tl, Pb, Bi, Po or At can be far off, and in our tests on two lead chalcogenides were about four times the measured ones or more."}, "notes": ["A carrier's mass is the harmonic mean over directions.", "The distance to the next band is the least at one k-point, among the states within 0.1 eV of the edge.", "Spin–orbit coupling on its heavy atoms can change the masses markedly.", "Coordinates of k are in the reciprocal axes of the conventional cell.", "The remaining notes are on the crystal's structure and ground state.", "The gap in r²SCAN is typically 20 to 30% too narrow, by our tests.", "With spin–orbit coupling a gap in r²SCAN is usually too narrow, so it needn't be nearer the real one than the gap without."], "caution": "Some of these results are doubtful; see the notes after them.", "structure": {"cell": {"a": 5.59, "c": 19.659}, "sites": [["Rb", "6c", 0, 0, 0.2055], ["Pb", "3a", 0, 0, 0], ["C", "6c", 0, 0, 0.4153], ["O", "18h", 0.1334, 0.8666, 0.5839]], "relaxed_in": "r²SCAN", "starting_structure": "a calculated one, made by putting other elements into a structure from the Materials Project or the Crystallography Open Database and relaxing it with the learned potential PET-OMat"}, "values": {"electron_mass_mₑ": 0.68, "electron_masses_by_direction_mₑ": {"in the ab plane": 0.55, "along c": 1.3}, "electron_density_of_states_mass_mₑ": 1.5, "effective_density_of_conduction_states_at_300_K_per_cm3": 4.5e+19, "conduction_bottom_at": "zone-boundary point k = (0.5, 0, 0.5)", "distance_to_the_next_conduction_band_eV": 1.81, "hole_mass_mₑ": 2.8, "hole_masses_by_direction_mₑ": {"in the ab plane": 1.9, "along c": 24}, "hole_density_of_states_mass_mₑ": 3.7, "effective_density_of_valence_states_at_300_K_per_cm3": 1.8e+20, "valence_top_at": "Γ", "distance_to_the_next_valence_band_eV": 0.0}, "ground_state": {"method": "r²SCAN", "program": "dft", "energy_above_hull_meV_per_atom": 16, "magnetic_order": "none"}, "notes_on_the_results": {"notes": ["HSE06 puts the valence top near k = (0.33, 0.33, 0), so the holes' masses may differ from these."]}, "run_times": {"this_property": ["r²SCAN single point with band energies (11 atoms, 4×4×4 k-mesh, bands at 40 k-points): 7 s on 4 vCPUs (AMD EPYC).", "r²SCAN single point with band energies, 4 runs (11 atoms, 4×4×4 k-mesh): from 3 s (bands at 174 k-points) to 7 s (bands at 320 k-points) on 16 vCPUs, summing to 21 s.", "BoltzTraP2, band interpolation and Boltzmann transport (11 atoms, 4 bands, 385 irreducible k-points): 5 s on 4 vCPUs (Intel Xeon).", "Together these used 6.4 vCPU-minutes."]}}